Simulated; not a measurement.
{"formula": "Mg3Rh2Ga9", "space_group": "Immm", "property": "relaxed structure and formation energy", "method": {"name": "r²SCAN", "program": "dft", "known_error": "On alloys and other crystals with few anions or none in our tests, it missed measured formation enthalpies by 0.05 eV per atom and volumes by 1.5% on average. Its competing phases and elements may have used any of our builds. Put on one zero, their energies agreed within 0.13 meV per atom in nine of ten, but about one magnetic run in fifty ended in another state."}, "notes": ["A learned potential took the relaxation's first steps, and DFT finished it. No distortion of lower symmetry was looked for, except any that an order of spins or orbitals brings, so the crystal may be unstable against one.", "The hull is built from a list of measured and predicted phases of these elements, in the same method. Most of those were relaxed by a learned potential and then loosely by DFT, which in a few left the potential's cell as it was.", "In our tests the cohesive energies of 22 transition metals missed by 0.4 eV per atom on average, and a compound carries its elements' errors in proportion.", "The states at the Fermi level are averaged over about 0.1 eV.", "A label such as Mg1 counts that element's sites, in the structure's order.", "The formation energy is relative to hcp Mg, fcc Rh and α-Ga.", "Our list of phases has no other structure of this formula, so none was compared."], "structure": {"cell": {"a": 4.1, "b": 9.728, "c": 11.659}, "sites": [["Mg", "2a", 0, 0, 0], ["Mg", "4i", 0, 0, 0.2977], ["Rh", "4h", 0, 0.1593, 0.5], ["Ga", "2d", 0.5, 0, 0.5], ["Ga", "8l", 0, 0.287, 0.139], ["Ga", "8l", 0, 0.369, 0.3562]], "relaxed_in": "r²SCAN", "before_relaxation": {"source": "a calculated one from the Alexandria database", "space_group": "Immm", "cell": {"a": 4.155, "b": 9.949, "c": 11.654}, "sites": [["Mg", "2a", 0, 0, 0], ["Mg", "4i", 0, 0, 0.2959], ["Rh", "4h", 0, 0.1569, 0.5], ["Ga", "2d", 0.5, 0, 0.5], ["Ga", "8l", 0, 0.2885, 0.1395], ["Ga", "8l", 0, 0.3688, 0.3596]]}}, "values": {"formation_energy_eV_per_atom": -0.326, "energy_above_hull_meV_per_atom": 43, "cohesive_energy_eV_per_atom": 3.29, "band_gap_eV": 0.0, "states_at_fermi_level_per_eV_per_atom": 0.27, "unenhanced_sommerfeld_coefficient_mJ_per_K2_per_mol_of_atoms": 0.63, "density_g_per_cm3": 6.47, "volume_Å3_per_atom": 16.61, "magnetic_order": "none", "dimensions_of_bonding": 3, "is_polar": false, "nearest_neighbours_Å": {"Ga–Ga": 2.55, "Rh–Ga": 2.57, "Mg–Rh": 2.82, "Mg–Ga": 2.94}, "neighbours": {"Mg1": "12 Ga (8 at 2.94 and 4 at 3.23 Å) and 2 Mg at 3.47 Å", "Mg2": "2 Rh at 2.82 Å, 12 Ga (8 at 3.01, 2 at 3.13 and 2 at 3.35 Å) and 1 Mg at 3.47 Å", "Rh": "8 Ga (2 at 2.57, 2 at 2.64 and 4 at 2.67 Å), 2 Mg at 2.82 Å and 1 Rh at 3.10 Å", "Ga1": "4 Rh at 2.57 Å, 4 Ga at 2.63 Å and 4 Mg at 3.13 Å", "Ga2": "4 Ga (2 at 2.55, 1 at 2.63 and 1 at 2.65 Å), 2 Rh at 2.67 Å and 4 Mg (2 at 3.01, 1 at 3.23 and 1 at 3.35 Å) [1 more Ga at 3.24 Å]", "Ga3": "4 Ga (3 at 2.55 and 1 at 2.65 Å), 1 Rh at 2.64 Å and 4 Mg (2 at 2.94 and 2 at 3.01 Å)"}, "lowest_mixture_of_other_formulas": [{"formula": "Mg3Rh2Ga7", "space_group": "C2/c", "share_of_atoms": 0.701, "formation_energy_eV_per_atom": -0.427, "structure_is_by_analogy": true}, {"formula": "Rh4Ga21", "space_group": "Cmce", "share_of_atoms": 0.162, "formation_energy_eV_per_atom": -0.308, "structure_is_from": "the Materials Project"}, {"formula": "Mg2Ga5", "space_group": "I4/mmm", "share_of_atoms": 0.136, "formation_energy_eV_per_atom": -0.137, "structure_is_from": "the Materials Project"}], "energy_above_that_mixture_meV_per_atom": 43}, "notes_on_the_results": {"notes": ["No lower state came from starting with parallel or opposed spins."]}, "run_times": {"relaxation_and_ground_state": ["The learned potential PET-MAD, first guess at the structure, which DFT may not use (14 atoms): 10 s on 4 vCPUs (AMD EPYC).", "r²SCAN single point, 8 runs (14 atoms): from 9 s (160 k-points, light settings) to 24 s (135 k-points, spin-polarised, light settings) on 4 vCPUs, summing to 1.9 min.", "r²SCAN single point, 5 runs: from 10 s (14 atoms, 375 k-points) to 26 s (28 atoms, 90 k-points, spin-polarised, light settings) on 16 vCPUs, summing to 97 s.", "r²SCAN relaxation, 2 runs (14 atoms): 11 s (160 k-points, 6 steps) and 15 s (375 k-points, 4 steps) on 16 vCPUs.", "r²SCAN single point with band energies (14 atoms, 192 k-points, bands at 166 k-points): 13 s on 16 vCPUs (AMD EPYC).", "Together these used 45 vCPU-minutes."]}}